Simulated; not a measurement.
{"formula": "Ge2TeS2", "space_group": "Cc", "property": "band gap under pressure", "method": {"name": "r²SCAN+rVV10, from cells of slightly less and more volume with the shape and atoms relaxed, at 0 K", "program": "dft", "known_error": "In our tests of r²SCAN on nine mostly stiff crystals without moments, the gap's dE/d ln V was on average 1.0 eV from the measured one and its dE/dP 7 meV per GPa, though a soft crystal's error per GPa can be many times that."}, "notes": ["The slopes leave out spin–orbit coupling, which can change them.", "The remaining notes are on the crystal's structure and ground state.", "The gap in r²SCAN+rVV10 is typically 20 to 30% too narrow, by our tests."], "values": {"gap_slope_with_pressure_meV_per_GPa": -597, "gap_slope_with_log_volume_eV": 2.91, "least_direct_gap_slope_with_log_volume_eV": 1.63, "hydrostatic_bulk_modulus_GPa": 4.9}, "structure": {"cell": {"a": 9.668, "b": 14.206, "c": 6.706, "beta": 135.03}, "sites": [["Ge", "4a", 0, 0.0596, 0], ["Ge", "4a", 0.229, 0.2313, 0.1463], ["Te", "4a", 0.3291, 0.4151, -0.0218], ["S", "4a", 0.3203, 0.0742, 0.2941], ["S", "4a", 0.4578, 0.2965, 0.6099]], "relaxed_in": "r²SCAN+rVV10", "starting_structure": "a calculated one from the Alexandria database"}, "ground_state": {"method": "r²SCAN+rVV10", "program": "dft", "energy_above_hull_meV_per_atom": 159, "band_gap_eV": 1.44, "band_gap_with_spin_orbit_eV": 1.37, "magnetic_order": "none"}, "notes_on_the_results": {"notes": ["With 2% less and more volume (steps of 0.02 in ln V), and the shape and atoms relaxed, the pressure changes by +0.09 and −0.11 GPa, which is a bulk modulus of 4.9 GPa. Each 1% of volume changes a by −0.78%, b by 0.77% and c by 0.06%, and the angles too.", "The r²SCAN+rVV10 gap changes by −59 meV when squeezed and by +58 meV when stretched, so dE/d ln V is 2.91 eV and dE/dP is −596.7 meV per GPa.", "The least direct gap changes by −32 meV when squeezed and by +33 meV when stretched, so its dE/d ln V is 1.63 eV and its dE/dP is −333.5 meV per GPa."]}, "run_times": {"this_property": ["r²SCAN+rVV10 relaxation in a fixed cell, 9 runs (10 atoms, 128 k-points): from 20 s (3 steps) to 44 s (7 steps) on 16 vCPUs (AMD EPYC), summing to 4.5 min.", "r²SCAN+rVV10 single point with band energies, 3 runs (10 atoms, 32 k-points): from 9 s (bands at 42 k-points) to 15 s (bands at 63 k-points) on 16 vCPUs (AMD EPYC), summing to 35 s.", "Together these used 81 vCPU-minutes."]}}